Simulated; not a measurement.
{"formula": "Cu2IrO5", "space_group": "C2/c", "property": "magnetic ground state among collinear orders", "method": {"name": "r²SCAN", "program": "The DFT code, and the DFT code for spin–orbit coupling, in r²SCAN's locally collinear form", "known_error": "On oxides and halides that come out as metals without a U in our tests, it told rightly whether a magnet has a net moment or is an antiferromagnet in 25 of 44, and gave moments to 32 of 38 that have no magnetic order. Its competing phases and elements may have used one too. Put on one zero, their energies agreed within 0.13 meV per atom in nine of ten, but about one magnetic run in fifty ended in another state."}, "notes": ["The moments are spins alone, and a site's is that within a sphere whose radius is about 0.4 of its atom's shortest bond.", "A label such as O1 counts that element's sites, in the structure's order.", "The values with spin–orbit coupling rest on a further run, with no atom moved and the spins started along c. All the others leave it out.", "r²SCAN binds monovalent Cu in oxides too weakly against divalent Cu and the metal, by about 0.1 eV for each Cu atom in our test against measurement. So it makes Cu₂O unstable against CuO and Cu, though the real one is stable.", "Without a U, r²SCAN can turn an insulating oxide or halide with moments into a metal.", "r²SCAN can give a metal moments that are too large, or that the real one lacks, and can choose the wrong order."], "caution": "Some of these results are doubtful; see the notes after them.", "values": {"magnetic_order": "antiferromagnetic", "kind_of_order_is_decided_in_this_method": true, "net_moment_μB_per_formula_unit": 0.0, "site_moments_μB": {"Cu": [0.67, -0.67, 0.51, -0.51], "Ir": [0.26, -0.26, 0.09, -0.09], "O1": [0.09, -0.09], "O2": [0.12, -0.12, 0.08, -0.08], "O3": [0.22, -0.22, 0.16, -0.16]}, "with_spin_orbit": {"sizes_of_spin_moments_μB": {"Cu": {"from": 0.54, "to": 0.69}, "Ir": {"from": 0.09, "to": 0.21}, "O": {"from": 0.08, "to": 0.21}}}, "without_it_on_the_same_k_points": {"sizes_of_spin_moments_μB": {"Cu": {"from": 0.53, "to": 0.69}, "Ir": {"from": 0.08, "to": 0.27}, "O": {"from": 0.09, "to": 0.22}}}, "list_of_orders": [{"order": "the ground state's order (spins opposed in none of the Cu–Cu pairs at 2.67 Å, all at 3.10 Å, all of the Cu–Ir pairs at 3.22 Å, all at 3.37 Å, half of the Cu–Cu pairs at 3.47 Å, all at 3.50 Å and none of the Cu–Ir pairs at 3.70 Å)", "energy_meV_per_magnetic_atom": -28}, {"order": "spins opposed in all of the Cu–Cu pairs at 2.67 Å, none at 3.10 Å, none of the Cu–Ir pairs at 3.22 Å, all at 3.37 Å, all of the Cu–Cu pairs at 3.47 Å, all at 3.50 Å and all of the Cu–Ir pairs at 3.70 Å", "energy_meV_per_magnetic_atom": -23}, {"order": "spins opposed in none of the Cu–Cu pairs at 2.67 Å, none at 3.10 Å, none of the Cu–Ir pairs at 3.22 Å, all at 3.37 Å, all of the Cu–Cu pairs at 3.47 Å, none at 3.50 Å and none of the Cu–Ir pairs at 3.70 Å (0.5 μB on Cu)", "energy_meV_per_magnetic_atom": -10.8}, {"order": "parallel spins (0.4 μB on Cu and no moment on Ir)", "energy_meV_per_magnetic_atom": 0}, {"order": "Cu opposed to Ir (spins opposed in none of the Cu–Cu pairs at 2.67 Å, none at 3.10 Å, all of the Cu–Ir pairs at 3.22 Å, all at 3.37 Å, none of the Cu–Cu pairs at 3.47 Å, none at 3.50 Å and all of the Cu–Ir pairs at 3.70 Å) (0.4 μB on Cu)", "energy_meV_per_magnetic_atom": 2.9}]}, "structure": {"cell": {"a": 9.669, "b": 5.281, "c": 6.977, "beta": 111.84}, "sites": [["Cu", "8f", 0.1281, 0.4767, 0.2183], ["Ir", "4a", 0, 0, 0], ["O", "4e", 0, 0.8306, 0.25], ["O", "8f", 0.0781, 0.3366, 0.4507], ["O", "8f", 0.1899, 0.1389, 0.1454]], "relaxed_in": "r²SCAN", "starting_structure": "a calculated one from the Alexandria database"}, "ground_state": {"method": "r²SCAN", "program": "The DFT code, and the DFT code for spin–orbit coupling, in r²SCAN's locally collinear form", "energy_above_hull_meV_per_atom": 70}, "notes_on_the_results": {"notes": ["The spins' common axis was held where it started, and another may be lower in energy.", "With spin–orbit coupling, Ir's spin density can point many ways within each atom, and r²SCAN has no unique form for that. The run with it takes the locally collinear form, which follows the spin's direction at each point. The gap and Ir's spin can depend strongly on that choice, and on the code. The projected form, which is the DFT code's default and takes only the spin along one axis, tends to give narrower gaps, and the multicollinear form wider ones. None is known to be the most accurate.", "The integral of the spin density's size, whatever its direction, is 2.39 μB per formula unit with the coupling and 2.48 without it.", "By their coarse meshes of k-points, the list's energies can be several meV off.", "Spins are parallel out to 2.67 Å, and opposed in all of the Cu–Cu pairs at 3.14 Å and in half at 3.46 Å.", "This is the lowest state found from 23 collinear starts. The list's distances and energies, per Cu, are from rougher runs with fewer k-points, on the structure relaxed from parallel spins. With the two compared states relaxed and with the full k-points, this state lies 36 meV per Cu below parallel spins. The list leaves out further states, from −9.8 up.", "In its magnetic order, a distortion strains the crystal by up to 1.0% and shifts atoms by up to 0.05 Å, which is averaged out in the structure that is given. Before that averaging, half of Cu has 6 O (5 at 1.87 to 2.04 and 1 at 2.36 Å) and half has 6 O at 1.87 to 2.24 Å."]}}